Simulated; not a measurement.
{"formula": "Ca4Rh3H12", "space_group": "Im-3m", "property": "electric field gradients and quadrupole couplings", "method": {"name": "r²SCAN", "program": "dft", "known_error": "In our tests on 74 crystals, 83 quadrupole couplings of various elements lay typically 10% from the measured ones, and within 25% four times in five, though small ones can be far off."}, "notes": ["The gradients are for atoms at rest. Vzz is the tensor's principal value of largest size. A coupling is the size of eQVzz/h, for the isotope's tabulated quadrupole moment Q (Stone, IAEA, INDC(NDS)-0833, 2021). A site's number counts its element's sites in the structure's order.", "Our tests had no ²H."], "caution": "Some of these results are doubtful; see the notes after them.", "values": {"sites": {"Ca": {"Vzz_1e21_V_per_m2": 2.35, "asymmetry": 0.0, "Vzz_axis": "along ⟨111⟩", "isotope": "43Ca", "quadrupole_coupling_size_MHz": 2.32, "highest_NQR_line_MHz": 0.497}, "Rh": {"Vzz_1e21_V_per_m2": -4.64, "asymmetry": 0.0}, "H1": {"Vzz_1e21_V_per_m2": 0.61, "asymmetry": 0.0, "isotope": "2H", "quadrupole_coupling_size_MHz": 0.042, "highest_NQR_line_MHz": 0.032}, "H2": {"Vzz_1e21_V_per_m2": 0.75, "asymmetry": 0.0, "isotope": "2H", "quadrupole_coupling_size_MHz": 0.052, "highest_NQR_line_MHz": 0.039}}}, "structure": {"cell": {"a": 7.26}, "sites": [["Ca", "8c", 0.25, 0.25, 0.25], ["Rh", "6b", 0, 0.5, 0.5], ["H", "12d", 0.25, 0, 0.5], ["H", "12e", 0.2669, 0, 0]], "relaxed_in": "r²SCAN", "starting_structure": "a calculated one from the Materials Project"}, "ground_state": {"method": "r²SCAN", "program": "dft", "energy_above_hull_meV_per_atom": 0, "magnetic_order": "none"}, "notes_on_the_results": {"notes": ["Among the atoms of Ca, Vzz lies along 4 different directions.", "At Rh, H1 and H2, a coarser mesh of k-points may change the gradient by up to a quarter, or by 0.04 × 10²¹ V/m² where it is small."]}, "run_times": {"this_property": ["r²SCAN single point with electric field gradients (19 atoms, 10×10×10 k-mesh): 5 s on 16 vCPUs (AMD EPYC).", "r²SCAN single point with electric field gradients (19 atoms, 8×8×8 k-mesh): 7 s on 4 vCPUs (AMD EPYC).", "Together these used 1.8 vCPU-minutes."]}}